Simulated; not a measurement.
{"material": "amorphous In₇₂Ga₂₃Zn₅ oxide", "family": "amorphous oxide semiconductors", "design": {"base": "In", "second": "Zn", "second_percent": 5, "third": "Ga", "third_percent": 23, "fourth": null, "fourth_percent": 0}, "nominal_atomic_percent": {"Ga": 9.29, "In": 29.09, "O": 59.6, "Zn": 2.02}, "method": "One cell of this glass, which learned potentials quenched from the melt and DFT then relaxed. One cell's values scatter about the glass's. Springs kept the hot anions from pairing. So fast a quench leaves more disorder than a real glass has, and the composition may really crystallise or unmix. VASP then calculated the cells in r²SCAN+rVV10 at one k-point, without spin. A cell counts as relaxed if no force is over 0.15 eV/Å. A learned potential proposes how the ions follow a strain or a field, and directions in which it slides are pinned. That can leave one cell's modulus a fifth too high. The moduli are Voigt's averages, an upper bound. Neighbours are counted within 1.32 times the cation's usual distance to its three nearest anions, and their means are over the cations. The mean bond length averages each kind of bond's median. The formation energy is from the elements' crystals and molecules, whose runs had their own cutoff and k-meshes, with no correction. The electrons' responses are plain r²SCAN's. ε∞ is from our DFT code, by perturbation theory on a 3×3×3 mesh, with the cells as VASP had relaxed them. The ions' part of κ is VASP's, with Born charges from a finite field at one k-point. The spectrum is VASP's, of independent electrons on a 3×3×3 mesh, with the empty bands raised by HSE06's shift. Tauc's line is fitted where α is 30,000 to 200,000 per cm, and no gap is given where it ends well below the cells' lowest transitions. The index is at 633 nm, from our DFT code's ε∞, with that spectrum's dispersion.", "check_against_measurements": {"summary": "Against measurements on dense films and bulk glasses of oxides and oxynitrides, this method's mean error, and its root-mean-square error in a change, were: density 1% low and 5% (45 cases); Young's modulus 18% low and 21% (29 cases); index 1% high and 3% (34 cases); dielectric constant κ 3% low and 37% (76 cases); Tauc gap 13% low and 23% (31 cases, and 1 with no value). Over amorphous materials of all sorts, they were 1% high and 2% for 50 bond lengths, and 1% high and 13% for 53 coordination numbers. No formation energy or thermal conductivity was compared. Those cases had ε∞ from VASP's finite field at one k-point, so the index and κ with our DFT code's ε∞ haven't been compared with measurements.", "properties": {"density": {"bar": "met", "least_change_taken_as_resolved": "12%"}, "Young's modulus": {"bar": "missed, with an error in a change of 21% (23% among films), against a bar of 11% and 64% for predicting no change", "least_change_taken_as_resolved": "26%"}, "refractive index": {"bar": "missed, with an error in a change of 4.1% among films, against a bar of 3.5% and 19% for predicting no change", "least_change_taken_as_resolved": "7%"}, "dielectric constant κ": {"bar": "missed, with an error in a change of 37% (45% among films), against a bar of 15% and 90% for predicting no change", "least_change_taken_as_resolved": "57%"}, "mean bond length": {"bar": "missed, with an error in a change of 2.7% among films, against a bar of 2% and 22% for predicting no change", "least_change_taken_as_resolved": "4%"}, "mean coordination number": {"bar": "missed, with an error in a change of 13% (15% among films), against a bar of 10% and 69% for predicting no change", "least_change_taken_as_resolved": "17%"}}}, "atoms_in_the_cell": {"Ga": 10, "In": 28, "O": 59, "Zn": 2}, "density_g_per_cm3": 6.461, "youngs_modulus_gpa": 118.846, "mean_coordination": 5.425, "mean_bond_length_angstrom": 2.096, "formation_energy_ev_per_atom": -1.838, "static_dielectric_constant": 16.854, "refractive_index": 2.128, "bulk_modulus_gpa": 114.885, "shear_modulus_gpa": 44.76, "electronic_dielectric_constant": 4.282, "hse06_gap_between_levels_at_gamma_ev": 2.33, "failures": [], "structure_from_the_learned_potential": {"cubic_cell_side_angstrom": 10.879, "positions_angstrom": {"Ga": [[2.998, 10.566, 7.968], [5.075, 1.574, 7.597], [2.801, 7.192, 2.85], [0.373, 9.875, 7.043], [7.426, 4.097, 2.528], [4.662, 4.963, 4.252], [3.112, 2.225, 4.833], [0.475, 8.084, 1.04], [3.981, 3.849, 1.718], [7.104, 7.241, 9.324]], "In": [[9.156, 9.48, 5.044], [5.955, 0.956, 1.486], [9.673, 7.33, 7.382], [1.772, 7.551, 8.757], [6.43, 3.436, 10.216], [9.079, 0.936, 2.634], [6.436, 1.468, 4.697], [1.532, 4.928, 0.154], [9.397, 5.71, 0.154], [1.669, 5.274, 6.142], [0.677, 2.893, 2.547], [5.058, 9.277, 3.582], [7.206, 6.822, 4.846], [1.517, 2.425, 7.864], [9.494, 2.48, 10.46], [7.88, 8.419, 1.908], [0.459, 10.697, 10.105], [4.038, 9.085, 10.664], [10.252, 6.287, 3.281], [3.522, 7.887, 5.933], [8.809, 1.579, 7.484], [6.966, 4.401, 7.174], [9.502, 3.821, 5.252], [1.408, 10.234, 3.26], [5.228, 6.515, 1.219], [7.347, 10.754, 9.838], [6.505, 9.62, 6.851], [4.234, 5.343, 8.836]], "O": [[8.225, 3.375, 8.827], [10.255, 10.328, 3.499], [5.074, 0.406, 3.278], [6.834, 0.788, 7.905], [1.533, 0.439, 7.058], [2.936, 8.976, 4.055], [8.817, 7.782, 3.768], [9.609, 7.475, 1.229], [10.808, 8.431, 5.934], [7.377, 1.715, 0.039], [10.856, 4.905, 1.766], [3.33, 6.289, 4.426], [0.293, 5.05, 4.669], [5.047, 4.898, 10.783], [8.842, 6.598, 9.209], [1.017, 1.779, 9.788], [1.02, 7.59, 2.752], [2.324, 3.301, 6.142], [5.652, 4.813, 2.581], [1.951, 1.354, 3.68], [0.937, 9.832, 1.112], [7.771, 10.448, 1.679], [6.857, 7.402, 0.287], [2.545, 4.141, 9.326], [3.205, 5.687, 1.692], [9.368, 0.573, 9.467], [4.64, 10.52, 7.168], [6.998, 8.99, 8.806], [3.736, 3.51, 3.624], [7.225, 10.451, 4.956], [10.441, 2.999, 7.126], [6.235, 7.599, 2.98], [7.987, 8.099, 6.37], [4.703, 2.45, 0.67], [6.169, 6.038, 8.325], [3.168, 6.229, 7.195], [10.403, 1.644, 1.226], [7.232, 2.259, 2.878], [2.488, 9.973, 9.678], [5.453, 3.372, 8.263], [7.727, 2.71, 5.929], [0.056, 9.01, 8.724], [4.739, 1.995, 5.754], [7.953, 4.304, 0.769], [2.325, 8.888, 7.221], [2.248, 3.207, 1.186], [9.634, 10.772, 6.64], [8.78, 5.365, 6.594], [3.703, 7.292, 9.72], [3.98, 8.28, 1.755], [3.497, 1.497, 8.596], [9.98, 2.458, 3.803], [5.952, 5.255, 5.462], [5.453, 8.305, 5.454], [0.966, 6.91, 10.618], [10.542, 4.275, 10.049], [8.383, 5.102, 3.722], [0.475, 6.06, 7.735], [5.503, 10.444, 10.863]], "Zn": [[2.974, 2.299, 10.337], [9.918, 4.601, 8.207]]}}, "structure_relaxed_by_dft": {"cubic_cell_side_angstrom": 10.862, "positions_angstrom": {"Ga": [[2.994, 10.551, 7.961], [5.074, 1.568, 7.6], [2.792, 7.185, 2.851], [0.392, 9.857, 7.005], [7.408, 4.096, 2.528], [4.646, 4.948, 4.259], [3.093, 2.199, 4.838], [0.472, 8.079, 1.034], [3.965, 3.831, 1.733], [7.093, 7.228, 9.31]], "In": [[9.139, 9.467, 5.023], [5.944, 0.958, 1.482], [9.672, 7.344, 7.381], [1.778, 7.533, 8.742], [6.429, 3.434, 10.205], [9.051, 0.941, 2.627], [6.421, 1.474, 4.693], [1.533, 4.914, 0.158], [9.385, 5.699, 0.157], [1.677, 5.275, 6.12], [0.672, 2.895, 2.566], [5.062, 9.267, 3.584], [7.204, 6.801, 4.858], [1.52, 2.448, 7.87], [9.521, 2.467, 10.427], [7.86, 8.401, 1.908], [0.455, 10.667, 10.077], [4.041, 9.07, 10.645], [10.238, 6.286, 3.283], [3.527, 7.888, 5.93], [8.806, 1.576, 7.464], [6.962, 4.393, 7.167], [9.491, 3.822, 5.245], [1.391, 10.195, 3.266], [5.213, 6.501, 1.219], [7.351, 10.736, 9.84], [6.507, 9.601, 6.844], [4.228, 5.327, 8.819]], "O": [[8.221, 3.377, 8.806], [10.223, 10.303, 3.468], [5.058, 0.413, 3.273], [6.832, 0.78, 7.895], [1.533, 0.463, 7.048], [2.943, 8.972, 4.064], [8.798, 7.77, 3.756], [9.586, 7.479, 1.207], [10.802, 8.412, 5.882], [7.385, 1.721, 0.045], [10.834, 4.902, 1.77], [3.312, 6.275, 4.433], [0.315, 5.022, 4.636], [5.051, 4.9, 10.754], [8.834, 6.579, 9.191], [0.992, 1.774, 9.775], [1.008, 7.603, 2.76], [2.335, 3.305, 6.146], [5.629, 4.799, 2.584], [1.93, 1.332, 3.68], [0.942, 9.831, 1.108], [7.752, 10.429, 1.649], [6.834, 7.401, 0.287], [2.542, 4.125, 9.311], [3.185, 5.676, 1.688], [9.361, 0.551, 9.445], [4.637, 10.476, 7.161], [6.996, 8.982, 8.802], [3.719, 3.488, 3.63], [7.205, 10.437, 4.937], [10.427, 3.006, 7.113], [6.219, 7.572, 2.98], [7.989, 8.102, 6.368], [4.702, 2.45, 0.671], [6.158, 6.037, 8.293], [3.168, 6.229, 7.191], [10.388, 1.652, 1.236], [7.207, 2.255, 2.873], [2.467, 9.926, 9.66], [5.445, 3.367, 8.259], [7.713, 2.708, 5.92], [0.031, 8.976, 8.688], [4.726, 1.977, 5.76], [7.924, 4.324, 0.767], [2.301, 8.879, 7.197], [2.232, 3.187, 1.195], [9.632, 10.765, 6.606], [8.763, 5.383, 6.56], [3.713, 7.282, 9.697], [3.973, 8.275, 1.749], [3.494, 1.485, 8.604], [9.953, 2.444, 3.81], [5.948, 5.227, 5.463], [5.461, 8.279, 5.452], [0.98, 6.9, 10.602], [10.537, 4.276, 10.032], [8.372, 5.1, 3.722], [0.479, 6.059, 7.709], [5.475, 10.46, 10.821]], "Zn": [[2.973, 2.283, 10.344], [9.899, 4.617, 8.196]]}}, "run_times": ["r²SCAN response to a field in our DFT code, 4 runs (99 atoms): 26 to 34 s each on one H100."]}